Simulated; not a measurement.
{"formula": "Ag4CdSi2S7", "space_group": "Cc", "property": "orbital make-up of the electronic states", "method": {"name": "r²SCAN, with Löwdin's projections of the states", "program": "our DFT code", "known_error": "In our tests on 61 crystals, our DFT code and VASP agreed within 0.05 eV on a centre and 1 point on a share nine times in ten, but another choice of orbitals often changes a share by 10 to 60% of itself, and typically moves a centre by 0.1 eV, or by 0.3 for an early metal's d and 0.7 for a metal's p."}, "notes": ["Our DFT code projects the states on free atoms' orbitals, made orthogonal by Löwdin's method, and our own script averages over energy, so counts and shares are approximate.", "A shell's centre is the mean energy of the middle 80% of its filled states, over all its element's atoms, and its marks are the means around their 10% and 90% points. Its count includes its share of the bonds, so a formally empty shell has one too.", "In our tests against measurement (in arXiv:1505.05245 and arXiv:2007.11150), r²SCAN put the d states of Zn and Cd 1.6 to 3.2 eV too high.", "Energies are from the valence-band top, and states are counted down to −12 eV, or −17 for Cd 4d, Si 3p and S 3p. A shell may have gaps between its marks, so its centre is a mean and needn't be a level. Weight in a distant band can pull a mark far out, and the centre too.", "The shares of the highest filled and the lowest empty state are means over any states that are degenerate with them. Those within 0.3 eV can differ, since a flatter band nearby can outweigh that state.", "The remaining notes are on the crystal's structure and ground state.", "r²SCAN puts Cu's and Ag's filled d levels too high, so such a compound's gap is typically 0.6 to 1.1 eV too narrow, and can close."], "caution": "Some of these results are doubtful; see the notes after them.", "values": {"filled_shells": {"Ag 4d": {"electrons_per_atom": 9.9, "centre_eV": -3.02, "lower_mark_eV": -4.4, "upper_mark_eV": -1.3}, "Cd 4d": {"electrons_per_atom": 10.0, "centre_eV": -8.53, "lower_mark_eV": -8.8, "upper_mark_eV": -7.9}, "Si 3p": {"electrons_per_atom": 2.2, "centre_eV": null, "lower_mark_eV": null, "upper_mark_eV": -2.5}, "S 3p": {"electrons_per_atom": 4.8, "centre_eV": -3.24, "lower_mark_eV": -6.1, "upper_mark_eV": -0.7}}, "shares_within_0.3_eV_of_the_valence_band_top_percent": {"S 3p": 65, "Ag 4d": 30, "Si 3p": 1, "the rest": 4}, "shares_within_0.3_eV_of_the_conduction_band_bottom_percent": {"S 3p": 10, "Ag 4d": 1, "Si 3p": 1, "the rest": 88}, "shares_of_the_highest_filled_state_percent": {"S 3p": 68, "Ag 4d": 29, "the rest": 3}, "shares_of_the_lowest_empty_state_percent": {"S 3p": 5, "Ag 4d": 1, "Si 3p": 1, "the rest": 93}}, "structure": {"cell": {"a": 17.219, "b": 6.712, "c": 10.566, "beta": 93.35}, "sites": [["Ag", "4a", 0, 0.1034, 0], ["Ag", "4a", 0.0675, 0.2875, 0.3618], ["Ag", "4a", 0.219, 0.3033, 0.077], ["Ag", "4a", 0.2705, 0.1688, 0.46], ["Cd", "4a", 0.426, 0.1659, 0.1719], ["Si", "4a", 0.1362, 0.1856, 0.7157], ["Si", "4a", 0.3457, 0.3276, 0.7883], ["S", "4a", 0.0475, 0.3237, 0.8185], ["S", "4a", 0.1088, 0.1121, 0.1717], ["S", "4a", 0.1591, 0.3472, 0.5535], ["S", "4a", 0.2416, 0.1769, 0.8528], ["S", "4a", 0.3173, 0.3661, 0.2633], ["S", "4a", 0.3861, 0.1952, 0.6218], ["S", "4a", 0.4312, 0.2795, 0.9381]], "relaxed_in": "r²SCAN", "starting_structure": "a guess, made by putting other elements into another crystal's structure, and relaxing or resizing it with learned potentials"}, "ground_state": {"method": "r²SCAN", "program": "our DFT code", "energy_above_hull_meV_per_atom": 5, "magnetic_order": "none"}, "notes_on_the_results": {"notes": ["Part of Si 3p lies far down, among the s bands, which pull its lower mark down to −13.4 eV, and can pull its centre too, which comes out at −7.37 eV, so neither is given as a value.", "The rest of the states lies in shells that aren't named, such as most elements' outer s, or in no orbital, as between the atoms. At the conduction-band bottom it is so large that the named shells are a poor description. Most metals' empty p shells aren't projected on, so their neighbours' counts and shares take in part of that weight."]}, "run_times": {"this_property": ["Our DFT code, r²SCAN single point with density of states (28 atoms, 48 k-points, 486-point k-mesh for the density of states): 3.2 min on 16 vCPUs (AMD EPYC)."]}}